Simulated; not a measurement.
{"formula": "Y2FeCrO6", "space_group": "P2_1/c", "property": "infrared spectrum", "method": {"name": "r²SCAN+U (U = 2.5 eV on Fe and 1 eV on Cr), from the harmonic vibrations at Γ and the Born charges, with those charges from Berry phases, and with the electronic permittivity in HSE06", "program": "dft", "known_error": "In our tests of r²SCAN on 200 measured infrared and Raman lines of 41 crystals, half of the frequencies were within 1.6% and nine in ten within 7%, soft ones worst, but no intensity was compared with a measurement; none of those tests was on a magnet."}, "notes": ["In our tests HSE06's electronic permittivity was 5% below the measured one in MnO, and 7 to 25% below PBEsol+U's in four oxides.", "By symmetry, the optical modes are 12Ag + 12Bg, seen in Raman spectra alone; and 17Au + 16Bu, seen in infrared spectra alone.", "Only a few kinds of bond are examined in naming a mode's motion, so it may also stretch others.", "The lines are at their harmonic, transverse frequencies. Stability away from Γ wasn't calculated. Intensities are areas, averaged over directions and for a mole of the formula as it's written. A relative one has the largest as 100, and is null where symmetry forbids the line. Brackets give the direction of the field that is absorbed. Only the main shares of the kinetic energy are given.", "The remaining notes are on the crystal's structure and ground state.", "In our tests on oxides, the gap in r²SCAN with a U missed measured ones by 0.5 eV on average, and was about as often too wide as too narrow.", "r²SCAN+U can choose the wrong magnetic order, or give one to a crystal that really has none."], "caution": "Some of these results are doubtful; see the notes after them.", "structure": {"cell": {"a": 5.266, "b": 5.569, "c": 9.229, "beta": 124.71}, "sites": [["Y", "4e", 0.2683, 0.0682, 0.7498], ["Fe", "2a", 0, 0, 0], ["Cr", "2d", 0.5, 0, 0.5], ["O", "4e", 0.1419, 0.0392, 0.2523], ["O", "4e", 0.2513, 0.6948, 0.0563], ["O", "4e", 0.3671, 0.1991, 0.057]], "relaxed_in": "r²SCAN+U (U = 2.5 eV on Fe and 1 eV on Cr)", "starting_structure": "a calculated one from the Materials Project"}, "values": {"infrared_active_lines": 33, "strongest_line_cm-1": 413, "its_intensity_km_per_mol": 1132, "total_intensity_km_per_mol": 9682, "highest_polar_longitudinal_frequency_cm-1": 697, "lines": [{"frequency_cm-1": 104, "symmetry": "Au (∥ b)", "relative_intensity": 0, "raman_active": false, "kinetic_energy": "Y 67%, O 19%"}, {"frequency_cm-1": 135, "symmetry": "Au (∥ b)", "relative_intensity": 0, "raman_active": false, "kinetic_energy": "Y 67%, Fe 23%"}, {"frequency_cm-1": 146, "symmetry": "Bg", "relative_intensity": null, "raman_active": true, "kinetic_energy": "Y 95%"}, {"frequency_cm-1": 148, "symmetry": "Bu (⊥ b)", "relative_intensity": 3, "raman_active": false, "kinetic_energy": "Y 63%, Fe 26%"}, {"frequency_cm-1": 150, "symmetry": "Ag", "relative_intensity": null, "raman_active": true, "kinetic_energy": "Y 94%"}, {"frequency_cm-1": 164, "symmetry": "Ag", "relative_intensity": null, "raman_active": true, "kinetic_energy": "Y 90%"}, {"frequency_cm-1": 174, "symmetry": "Bu (⊥ b)", "relative_intensity": 40, "raman_active": false, "kinetic_energy": "O 52%, Y 20%"}, {"frequency_cm-1": 178, "symmetry": "Ag", "relative_intensity": null, "raman_active": true, "kinetic_energy": "Y 76%, O 24%"}, {"frequency_cm-1": 179, "symmetry": "Bg", "relative_intensity": null, "raman_active": true, "kinetic_energy": "Y 64%, O 36%"}, {"frequency_cm-1": 182, "symmetry": "Au (∥ b)", "relative_intensity": 0, "raman_active": false, "kinetic_energy": "O 29%, Y 26%, Fe 25%"}, {"frequency_cm-1": 194, "symmetry": "Bu (⊥ b)", "relative_intensity": 15, "raman_active": false, "kinetic_energy": "Fe 33%, Y 30%, Cr 26%"}, {"frequency_cm-1": 202, "symmetry": "Bu (⊥ b)", "relative_intensity": 42, "raman_active": false, "kinetic_energy": "Y 45%, O 29%"}, {"frequency_cm-1": 216, "symmetry": "Bg", "relative_intensity": null, "raman_active": true, "kinetic_energy": "Y 95%"}, {"frequency_cm-1": 222, "symmetry": "Au (∥ b)", "relative_intensity": 0, "raman_active": false, "kinetic_energy": "Fe 62%, Y 18%"}, {"frequency_cm-1": 230, "symmetry": "Au (∥ b)", "relative_intensity": 26, "raman_active": false, "kinetic_energy": "Y 31%, Fe 30%, O 21%"}, {"frequency_cm-1": 262, "symmetry": "Bg", "relative_intensity": null, "raman_active": true, "kinetic_energy": "O 78%, Y 22%"}, {"frequency_cm-1": 265, "symmetry": "Au (∥ b)", "relative_intensity": 22, "raman_active": false, "kinetic_energy": "O 43%, Cr 39%, Fe 17%"}, {"frequency_cm-1": 270, "symmetry": "Au (∥ b)", "relative_intensity": 4, "raman_active": false, "kinetic_energy": "O 52%, Cr 24%, Fe 20%"}, {"frequency_cm-1": 276, "symmetry": "Ag", "relative_intensity": null, "raman_active": true, "kinetic_energy": "O 75%, Y 25%"}, {"frequency_cm-1": 279, "symmetry": "Bu (⊥ b)", "relative_intensity": 77, "raman_active": false, "kinetic_energy": "Fe 64%, O 28%"}, {"frequency_cm-1": 287, "symmetry": "Bu (⊥ b)", "relative_intensity": 54, "raman_active": false, "kinetic_energy": "Fe 54%, Cr 24%, O 20%"}, {"frequency_cm-1": 311, "symmetry": "Au (∥ b)", "relative_intensity": 61, "raman_active": false, "kinetic_energy": "O 42%, Fe 38%"}, {"frequency_cm-1": 313, "symmetry": "Bg", "relative_intensity": null, "raman_active": true, "kinetic_energy": "O 95%"}, {"frequency_cm-1": 318, "symmetry": "Bu (⊥ b)", "relative_intensity": 9, "raman_active": false, "kinetic_energy": "O 35%, Fe 29%, Cr 20%"}, {"frequency_cm-1": 320, "symmetry": "Au (∥ b)", "relative_intensity": 6, "raman_active": false, "kinetic_energy": "O 52%, Fe 22%"}, {"frequency_cm-1": 322, "symmetry": "Ag", "relative_intensity": null, "raman_active": true, "kinetic_energy": "O 91%"}, {"frequency_cm-1": 339, "symmetry": "Bu (⊥ b)", "relative_intensity": 1, "raman_active": false, "kinetic_energy": "O 55%, Cr 27%"}, {"frequency_cm-1": 340, "symmetry": "Ag", "relative_intensity": null, "raman_active": true, "kinetic_energy": "O 98%"}, {"frequency_cm-1": 356, "symmetry": "Bg", "relative_intensity": null, "raman_active": true, "kinetic_energy": "O 95%"}, {"frequency_cm-1": 360, "symmetry": "Au (∥ b)", "relative_intensity": 6, "raman_active": false, "kinetic_energy": "O 54%, Fe 21%"}, {"frequency_cm-1": 363, "symmetry": "Bu (⊥ b)", "relative_intensity": 5, "raman_active": false, "kinetic_energy": "O 63%, Cr 24%"}, {"frequency_cm-1": 383, "symmetry": "Au (∥ b)", "relative_intensity": 66, "raman_active": false, "kinetic_energy": "Cr 54%, O 39%"}, {"frequency_cm-1": 396, "symmetry": "Au (∥ b)", "relative_intensity": 23, "raman_active": false, "kinetic_energy": "O 76%, Cr 19%"}, {"frequency_cm-1": 398, "symmetry": "Bg", "relative_intensity": null, "raman_active": true, "kinetic_energy": "O 92%"}, {"frequency_cm-1": 399, "symmetry": "Bu (⊥ b)", "relative_intensity": 25, "raman_active": false, "kinetic_energy": "Cr 47%, O 29%, Fe 16%"}, {"frequency_cm-1": 413, "symmetry": "Bu (⊥ b)", "relative_intensity": 100, "raman_active": false, "kinetic_energy": "O 69%, Cr 29%"}, {"frequency_cm-1": 424, "symmetry": "Ag", "relative_intensity": null, "raman_active": true, "kinetic_energy": "O 97%"}, {"frequency_cm-1": 437, "symmetry": "Bu (⊥ b)", "relative_intensity": 98, "raman_active": false, "kinetic_energy": "O 75%, Cr 21%"}, {"frequency_cm-1": 454, "symmetry": "Ag", "relative_intensity": null, "raman_active": true, "kinetic_energy": "O 99%"}, {"frequency_cm-1": 460, "symmetry": "Au (∥ b)", "relative_intensity": 43, "raman_active": false, "kinetic_energy": "O 80%, Cr 16%"}, {"frequency_cm-1": 471, "symmetry": "Ag", "relative_intensity": null, "raman_active": true, "kinetic_energy": "O 100%"}, {"frequency_cm-1": 475, "symmetry": "Bg", "relative_intensity": null, "raman_active": true, "kinetic_energy": "O 99%", "motion": "stretches Fe–O"}, {"frequency_cm-1": 496, "symmetry": "Au (∥ b)", "relative_intensity": 8, "raman_active": false, "kinetic_energy": "O 91%", "motion": "stretches Fe–O"}, {"frequency_cm-1": 502, "symmetry": "Bu (⊥ b)", "relative_intensity": 2, "raman_active": false, "kinetic_energy": "O 94%", "motion": "stretches Cr–O"}, {"frequency_cm-1": 508, "symmetry": "Bg", "relative_intensity": null, "raman_active": true, "kinetic_energy": "O 99%"}, {"frequency_cm-1": 509, "symmetry": "Ag", "relative_intensity": null, "raman_active": true, "kinetic_energy": "O 100%", "motion": "stretches Cr–O"}, {"frequency_cm-1": 520, "symmetry": "Bu (⊥ b)", "relative_intensity": 3, "raman_active": false, "kinetic_energy": "O 94%"}, {"frequency_cm-1": 522, "symmetry": "Ag", "relative_intensity": null, "raman_active": true, "kinetic_energy": "O 100%", "motion": "stretches Cr–O"}, {"frequency_cm-1": 530, "symmetry": "Au (∥ b)", "relative_intensity": 29, "raman_active": false, "kinetic_energy": "O 96%", "motion": "stretches Cr–O and Fe–O"}, {"frequency_cm-1": 538, "symmetry": "Au (∥ b)", "relative_intensity": 2, "raman_active": false, "kinetic_energy": "O 92%", "motion": "stretches Cr–O"}, {"frequency_cm-1": 541, "symmetry": "Bu (⊥ b)", "relative_intensity": 52, "raman_active": false, "kinetic_energy": "O 94%", "motion": "stretches Cr–O and Fe–O"}, {"frequency_cm-1": 543, "symmetry": "Bg", "relative_intensity": null, "raman_active": true, "kinetic_energy": "O 100%"}, {"frequency_cm-1": 560, "symmetry": "Bu (⊥ b)", "relative_intensity": 26, "raman_active": false, "kinetic_energy": "O 95%", "motion": "stretches Cr–O and Fe–O"}, {"frequency_cm-1": 564, "symmetry": "Au (∥ b)", "relative_intensity": 6, "raman_active": false, "kinetic_energy": "O 78%, Cr 19%", "motion": "stretches Cr–O"}, {"frequency_cm-1": 641, "symmetry": "Bg", "relative_intensity": null, "raman_active": true, "kinetic_energy": "O 97%", "motion": "stretches Cr–O and Fe–O"}, {"frequency_cm-1": 651, "symmetry": "Bg", "relative_intensity": null, "raman_active": true, "kinetic_energy": "O 100%", "motion": "stretches Fe–O and Cr–O"}, {"frequency_cm-1": 673, "symmetry": "Ag", "relative_intensity": null, "raman_active": true, "kinetic_energy": "O 100%", "motion": "stretches Cr–O and Fe–O"}]}, "ground_state": {"method": "r²SCAN+U", "program": "dft", "energy_above_hull_meV_per_atom": 6, "magnetic_order": "ferrimagnetic"}, "notes_on_the_results": {"notes": ["The second strongest line, at 437 cm⁻¹, is 98% as strong as the strongest, so a small error could make them change places.", "The Born charges, as means over directions and each element's atoms, are 3.86 for Y, 4.13 for Fe, 3.16 for Cr and −2.50 for O. A line's dipole needn't follow from the mean Born charges, since their principal values run from −3.33 to −1.78 for O."]}, "run_times": {"this_property": ["r²SCAN+U finite-difference Γ-point phonons with their ground state (20 atoms, 72 k-points, spin-polarised): 7.8 min on 16 vCPUs (Intel Xeon).", "r²SCAN+U single point with Berry-phase polarisation, 31 runs (20 atoms, 144 k-points, spin-polarised): 26 to 79 s each on 16 vCPUs, summing to 26 min.", "HSE06 single point (20 atoms, 24 k-points, spin-polarised): 33 s on 16 vCPUs (Intel Xeon).", "HSE06 DFPT permittivity and Born charges with their ground state (20 atoms, 24 k-points, further k-points of its own for the field's response, spin-polarised): 5.6 min on 32 vCPUs (Intel Xeon).", "Together these used 12 vCPU-hours."]}}